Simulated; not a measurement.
{"fragment": "CH3NHCCH", "formula": "C3H5N", "face": "θ-CuAl₂(101)", "about": "Part of a network of reactions for the thermal atomic layer deposition of CuAl2 on itself. The slab was cut from the crystal at rev-vdW-DF2's lattice (a = 6.044, c = 4.870 Å), and is 6.3 Å thick, with its lowest 42% of atoms held and Al and Cu outermost. In rev-vdW-DF2 its surface energy is 20% above that of the lowest face that was tried, (001), at chemical potentials midway between those of the film's equilibria with its two neighbouring solids. In rev-vdW-DF2's tests of this slab with Cl, CO and an adatom, a finer k-mesh than the energies' moved an energy of adsorption by up to 0.03 eV (2.5%), a wider cell (where the site was the same) by 0.01 eV (1.1%), and more held layers by 0.11 eV (10.4%), where the percentages are of those energies' mean size. By rev-vdW-DF2's static energies this ending would take up more Al even at the film's Al-poor limit, so a lone fragment here binds to a face that would probably be partly covered. The film is taken to be this form of the crystal, though it may grow in another, or be amorphous.", "method": "Plane-wave PAW DFT. rev-vdW-DF2 made the structures and vibrations, from starts that learned potentials proposed, and r²SCAN+rVV10, optB88-vdW and RPBE are single points on those structures. optB88-vdW is close kin to rev-vdW-DF2, so their agreement shows little, and RPBE has no dispersion, so it binds large fragments too weakly. A star marks what is adsorbed. Each fragment is alone in its cell on a clean face, where a film that grows is crowded and rough. Energies are electronic, with no zero-point energy unless they say so. The slab is Al48Cu24, with its lowest 30 atoms held, in a cell of 1.41 nm² by 25 Å, with a dipole correction. Its k-mesh is 2×2 shifted for structures and 3×3 shifted for energies, which are extrapolated from a Gaussian smearing of 0.2 eV. Each energy had a search for lower electronic states. rev-vdW-DF2's also tested for a magnet, and the other methods have spin only where it found one. Free molecules and solids were relaxed in rev-vdW-DF2 too, in cells and meshes of their own, and each method has one cutoff for them and the slab. Atoms count as bonded within 1.22 times the sum of their covalent radii plus 0.1 Å, and hollows of different stacking aren't told apart. Wavenumbers are with the slab held still, so by the reduced mass the stretch of a bond to one of its atoms is too low, by up to about half where that atom is much the lighter.", "search": "The learned potential PET-MAD relaxed 112 starts, which were made by docking it at random sites. It then tried 64 changes to the lowest. Another learned potential relaxed 144 more starts. DFT relaxed 5 of the proposed structures.", "known_errors": ["Against 9 binding energies of H, O and small molecules on Ru, Rh and Ir, derived from measurements, the mean absolute error was 0.33 eV (29% of the mean size) in rev-vdW-DF2, 0.49 (43%) in r²SCAN+rVV10, 0.33 (29%) in optB88-vdW and 0.29 (25%) in RPBE. In rev-vdW-DF2, all of them were too strong. RPBE's error is mostly that of NH₃ and two alkanes, which it binds too weakly or not at all. In rev-vdW-DF2, 7 differences between them of over 0.2 eV (0.61 on average) were 25% off, and 100% had the right sign. So rev-vdW-DF2 missed our pass mark (0.2 eV and 25%, with differences under 50% off and 85% right in sign). Trends between faces are barely tested. No measured case had a halogen, a precursor or a large ligand, or was on Mo or a compound.", "A random 75 early fragments were searched again, about three times as hard and from another seed. In rev-vdW-DF2 that found a state over 0.1 eV lower (3% of a mean formation energy) in 6 of them, by at most 0.8 eV. The larger ones among them had had about 50 to 65 starts on PET-MAD, where later ones have 112."], "adsorption_energy_eV": {"reaction": "CH3NHCCH(g) → CH3NHCCH*", "rev-vdW-DF2": -2.65, "r²SCAN+rVV10": -2.88, "optB88-vdW": -2.68, "RPBE": -1.86, "range": "1.02 eV, 41% of their mean size (0.23 eV without RPBE)", "signs": "agree"}, "formation_energy_eV": {"reaction": "3 CH4(g) + NH3(g) → CH3NHCCH* + 5 H2(g)", "rev-vdW-DF2": 3.32, "r²SCAN+rVV10": 3.69, "optB88-vdW": 3.22, "RPBE": 4.42, "range": "1.20 eV, 33% of their mean size (0.47 eV without RPBE)", "signs": "agree"}, "desorption": {"about": "Whole, by detailed balance with an ideal gas, assuming that every collision sticks with no barrier, on 15 sites a nm². It may react sooner. The adsorbate's atoms vibrate harmonically on a rigid slab, with imaginary modes and those under 50 cm⁻¹ raised to that, which understates the entropy of what is loosely bound.", "°C": [200, 300, 400], "rev-vdW-DF2_zero_point_change_on_adsorbing_eV": 0.09, "free_energy_of_adsorption_at_10_Pa_eV": {"rev-vdW-DF2": [-1.2, -0.91, -0.63], "r²SCAN+rVV10": [-1.44, -1.15, -0.86], "optB88-vdW": [-1.24, -0.95, -0.66], "RPBE": [-0.42, -0.13, 0.16]}, "log10_rate_constant_per_s": {"rev-vdW-DF2": [-8.8, -4.0, -0.7], "r²SCAN+rVV10": [-11.3, -6.1, -2.5], "optB88-vdW": [-9.1, -4.3, -1.0], "RPBE": [-0.4, 2.9, 5.2], "range": [10.9, 9.0, 7.7], "range_without_RPBE": [2.5, 2.1, 1.8]}}, "in_rev-vdW-DF2": {"bonded": "C to 1 Al and 1 Cu; C to 1 Al", "bonds_to_the_slab_Å": {"C1–Al(s)": [1.97], "C1–Cu(s)": [2.13], "C3–Al(s)": [2.03]}, "own_bonds_Å": {"C1–H2": 1.1, "C1–C3": 1.41, "C3–N4": 1.35, "N4–H5": 1.02, "N4–C6": 1.45, "C6–H7": 1.1, "C6–H8": 1.1, "C6–H9": 1.1}, "bader_charge_e": -1.31, "bader_charges_e": {"C1": -0.84, "H2": 0.01, "C3": -0.13, "N4": -1.13, "H5": 0.37, "C6": 0.35, "H7": 0.02, "H8": 0.02, "H9": 0.02}, "work_function_eV": {"clean": 4.6, "with_it": 4.11}, "d_band_centre_of_the_bonded_atoms_when_clean_eV": -3.3, "largest_move_of_a_slab_atom_Å": 0.25, "wavenumbers_cm-1": "59 111 133 176 228 251 295 433 499 532 721 797 963 1099 1118 1149 1187 1365 1429 1431 1449 1479 2916 2967 2977 3041 3441", "poses_and_their_eV_above_it_on_the_structures_mesh": [["C to 1 Al and 1 Cu; C to 1 Al", 0.0], ["C to 1 Al and 1 Cu; C to 1 Al", 0.08], ["C to 1 Al and 1 Cu (×2); N to 1 Al", 0.12]], "structure_Å": "C1 0.00 0.00 1.36; H2 -0.52 -0.26 2.30; C3 1.41 -0.03 1.32; N4 2.16 -0.39 2.37; H5 3.17 -0.41 2.25; C6 1.64 -0.85 3.65; H7 1.03 -0.07 4.13; H8 2.48 -1.10 4.31; H9 1.01 -1.75 3.51; Cu(s) 0.21 -1.44 -0.20; Al(s) -0.98 0.98 -0.04; Al(s) 2.29 0.36 -0.47"}, "run_times": ["a search for a fragment's poses with the learned potential PET-MAD (81 atoms): 488 s on 16 vCPUs (Intel Xeon).", "relaxations with a learned potential, and not DFT (81 atoms): 32 s on one shared H100.", "rev-vdW-DF2 relaxation of a slab, 6 runs (72 to 81 atoms): 53 to 193 s each on 16 vCPUs (AMD EPYC, Intel Xeon).", "rev-vdW-DF2 single point on a slab, with a search for lower electronic states, 3 runs (72 to 81 atoms): 18 to 433 s each on 16 vCPUs (AMD EPYC, Intel Xeon).", "r²SCAN+rVV10 single point on a slab, with a search for lower electronic states, 2 runs (72 to 81 atoms): 196 to 322 s each on 16 vCPUs (AMD EPYC, Intel Xeon).", "optB88-vdW single point on a slab, with a search for lower electronic states, 2 runs (72 to 81 atoms): 32 to 75 s each on 16 vCPUs (Intel Xeon).", "RPBE single point on a slab, with a search for lower electronic states, 2 runs (72 to 81 atoms): 27 to 33 s each on 16 vCPUs (AMD EPYC).", "rev-vdW-DF2 force constants of an adsorbate by finite differences in the DFT code, 2 runs (81 atoms): 562 to 688 s each on 16 vCPUs (Intel Xeon)."]}